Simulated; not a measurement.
{"material": "amorphous Si₆₇H₂₂C₁₁ at 1.996 g/cm³", "family": "covalent amorphous films", "design": {"base": "Si", "second": "C", "second_percent": 11, "third": "H", "third_percent": 22, "fourth": null, "fourth_percent": 0, "packing": 88}, "nominal_atomic_percent": {"C": 11.0, "H": 22.0, "Si": 67.0}, "method": "One cell of this glass, which learned potentials quenched from the melt and DFT then relaxed. One cell's values scatter about the glass's. Springs hindered gas molecules from forming while it was hot, and where there is Si they also hinder any O from bonding to C or H. The density is an input. So fast a quench leaves far more dangling bonds than a real film has, and the composition may really crystallise or unmix. VASP then calculated the cells in r²SCAN+rVV10 at one k-point, without spin. A cell counts as relaxed if no force is over 0.15 eV/Å. A learned potential proposes how the ions follow a strain or a field, and directions in which it slides are pinned. That can leave one cell's modulus a fifth too high. The moduli are Voigt's averages, an upper bound. Neighbours are counted within 0.4 Å of the sum of their covalent radii but not across four-membered rings, and their means are over the atoms other than hydrogen. The mean bond length averages each kind of bond's median, and leaves out bonds to hydrogen. The formation energy is from the elements' crystals and molecules, whose runs had their own cutoff and k-meshes, with no correction. The electrons' responses are plain r²SCAN's. The spectrum is of independent electrons on a finer mesh, with the empty bands raised by HSE06's shift. The index is at 633 nm, from ε∞ in a finite field, with that spectrum's dispersion. A defect's absorption can pull a cell's index below √ε∞.", "check_against_measurements": {"summary": "Against measurements on deposited films, at their measured densities, this method's mean error, and its root-mean-square error in a change, were: Young's modulus 15% high and 31% (9 cases, and 4 with no value); index 31% high and 76% (10 cases, and 7 with no value); dielectric constant κ 4% low and 23% (13 cases, and 1 with no value). Over amorphous materials of all sorts, they were 1% high and 2% for 50 bond lengths, and 1% high and 13% for 53 coordination numbers. The index did no better than predicting no change. No formation energy or thermal conductivity was compared.", "properties": {"Young's modulus": {"bar": "missed, with an error in a change of 31%, against a bar of 22% and 143% for predicting no change", "least_change_taken_as_resolved": "37%"}, "dielectric constant κ": {"bar": "missed, with an error in a change of 23%, against a bar of 15% and 40% for predicting no change", "least_change_taken_as_resolved": "27%"}, "mean bond length": {"bar": "missed, with an error in a change of 2.7% among films, against a bar of 2% and 22% for predicting no change", "least_change_taken_as_resolved": "4%"}, "mean coordination number": {"bar": "missed, with an error in a change of 13% (15% among films), against a bar of 10% and 69% for predicting no change", "least_change_taken_as_resolved": "17%"}}, "failed": {"refractive index": "an error in a change of 76%, against a bar of 3.5% and 18% for predicting no change"}}, "caution": "Some of these results are doubtful; see the notes after them.", "atoms_in_the_cell": {"C": 13, "H": 26, "Si": 80}, "density_g_per_cm3": 1.996, "youngs_modulus_gpa": 82.766, "mean_coordination": 3.946, "mean_bond_length_angstrom": 2.237, "formation_energy_ev_per_atom": 0.229, "pressure_gpa": -2.686, "bulk_modulus_gpa": 46.514, "shear_modulus_gpa": 34.387, "failures": [], "structure_from_the_learned_potential": {"cubic_cell_side_angstrom": 12.643, "positions_angstrom": {"C": [[6.302, 5.221, 0.68], [2.958, 7.132, 4.014], [10.901, 5.102, 1.888], [6.1, 8.292, 12.193], [2.207, 6.918, 11.366], [4.12, 7.359, 1.232], [5.938, 6.466, 3.509], [3.8, 4.489, 2.359], [3.816, 4.259, 11.779], [5.069, 2.163, 0.793], [0.932, 4.97, 3.521], [1.016, 4.32, 0.466], [0.862, 7.235, 1.44]], "H": [[3.699, 3.054, 9.315], [11.815, 6.136, 12.146], [12.47, 4.975, 9.461], [2.008, 11.163, 1.074], [1.58, 4.468, 10.432], [4.577, 11.613, 3.94], [2.331, 1.745, 7.769], [4.94, 10.93, 8.779], [2.28, 11.331, 3.356], [11.943, 6.546, 6.032], [5.819, 2.149, 8.427], [9.689, 5.76, 5.999], [1.049, 9.903, 4.358], [0.192, 7.783, 4.17], [9.678, 6.885, 3.562], [7.873, 12.574, 7.511], [10.509, 7.806, 10.822], [11.348, 9.228, 8.994], [12.494, 0.961, 4.88], [11.428, 6.841, 8.777], [10.406, 1.317, 5.927], [9.262, 3.676, 5.708], [2.441, 9.113, 0.291], [7.88, 1.865, 9.596], [1.162, 2.971, 9.143], [8.268, 1.613, 5.27]], "Si": [[7.88, 1.715, 11.089], [8.739, 12.158, 1.228], [1.924, 3.998, 2.148], [11.877, 1.37, 6.172], [6.028, 3.756, 5.607], [9.586, 10.831, 10.244], [6.714, 12.506, 6.57], [1.611, 4.296, 5.216], [4.969, 11.428, 1.192], [3.256, 1.263, 6.704], [12.263, 8.056, 8.948], [7.32, 5.177, 11.673], [3.314, 10.922, 4.338], [11.284, 2.38, 10.705], [7.582, 7.61, 11.22], [1.107, 8.62, 7.241], [3.195, 6.069, 5.616], [7.942, 3.441, 2.716], [5.249, 10.706, 7.153], [11.405, 12.541, 9.957], [10.994, 10.776, 5.882], [10.283, 8.569, 1.106], [11.086, 5.366, 5.721], [5.634, 1.662, 11.699], [4.991, 5.327, 10.729], [0.903, 8.266, 10.93], [3.994, 8.688, 4.482], [3.571, 0.917, 1.029], [10.396, 1.02, 2.209], [8.333, 9.846, 8.394], [3.578, 7.058, 9.988], [12.588, 8.769, 0.603], [12.413, 5.688, 0.79], [5.731, 11.973, 11.692], [9.539, 6.503, 2.12], [2.17, 1.246, 11.705], [1.995, 10.364, 10.114], [1.407, 10.845, 7.871], [9.601, 8.77, 11.508], [0.559, 11.214, 0.713], [9.308, 3.4, 11.807], [6.734, 12.431, 2.454], [5.171, 8.274, 6.696], [0.075, 9.199, 5.237], [8.141, 3.061, 4.972], [5.482, 1.901, 6.998], [12.06, 12.136, 7.637], [9.923, 3.389, 1.493], [4.744, 4.012, 0.76], [9.419, 10.249, 2.513], [4.594, 3.245, 3.724], [1.251, 6.854, 3.262], [12.457, 3.574, 8.987], [5.206, 8.685, 10.55], [6.846, 8.159, 8.953], [3.778, 2.668, 10.745], [3.124, 7.449, 7.596], [12.363, 3.631, 6.638], [4.171, 6.302, 2.772], [2.474, 7.633, 0.454], [2.107, 5.017, 11.68], [9.174, 9.392, 6.344], [2.696, 2.28, 4.698], [5.578, 6.06, 5.384], [4.322, 10.769, 10.297], [10.034, 12.013, 4.023], [11.727, 4.973, 3.522], [6.09, 2.007, 2.352], [1.897, 1.651, 2.604], [3.151, 11.591, 6.544], [0.786, 12.022, 11.166], [5.31, 6.668, 12.612], [5.336, 8.925, 1.195], [0.359, 2.539, 12.483], [12.602, 0.79, 1.536], [8.116, 12.066, 11.581], [7.939, 9.532, 4.266], [7.191, 5.592, 2.313], [6.08, 8.365, 3.391], [7.664, 11.834, 4.509]]}}, "structure_relaxed_by_dft": {"cubic_cell_side_angstrom": 12.643, "positions_angstrom": {"C": [[6.342, 5.201, 0.676], [2.904, 7.094, 3.988], [10.962, 5.171, 1.964], [6.133, 8.288, 12.168], [2.222, 6.866, 11.288], [4.139, 7.329, 1.186], [5.921, 6.474, 3.493], [3.836, 4.446, 2.319], [3.869, 4.248, 11.735], [5.124, 2.142, 0.762], [1.051, 4.793, 3.456], [1.042, 4.265, 0.427], [0.928, 7.176, 1.343]], "H": [[3.702, 2.998, 9.273], [11.806, 6.061, 12.099], [12.544, 4.966, 9.428], [2.078, 11.123, 1.096], [1.637, 4.386, 10.382], [4.297, 11.707, 3.795], [2.259, 1.75, 7.678], [4.963, 10.982, 8.753], [1.945, 11.246, 3.55], [12.189, 6.454, 6.365], [5.85, 2.181, 8.397], [9.892, 5.842, 6.175], [0.523, 9.524, 4.059], [11.34, 8.168, 4.804], [9.642, 6.928, 3.596], [7.822, 0.049, 7.512], [10.59, 7.831, 10.887], [11.344, 9.313, 9.042], [12.58, 0.901, 4.908], [11.337, 6.902, 8.817], [10.469, 1.367, 5.955], [9.232, 3.92, 5.705], [2.469, 9.084, 0.184], [8.033, 1.91, 9.632], [1.196, 2.876, 9.175], [8.379, 1.724, 5.421]], "Si": [[7.945, 1.725, 11.119], [8.767, 12.156, 1.256], [1.967, 3.91, 2.104], [11.946, 1.376, 6.176], [6.004, 3.797, 5.584], [9.586, 10.814, 10.261], [6.685, 12.569, 6.553], [1.68, 4.205, 5.163], [4.977, 11.405, 1.148], [3.25, 1.23, 6.691], [12.209, 8.095, 8.96], [7.392, 5.204, 11.688], [3.152, 10.916, 4.348], [11.317, 2.398, 10.704], [7.667, 7.634, 11.236], [0.968, 8.633, 7.167], [3.156, 6.035, 5.597], [7.995, 3.456, 2.759], [5.305, 10.684, 7.132], [11.418, 12.54, 10.006], [10.94, 10.953, 5.987], [10.339, 8.596, 1.148], [11.266, 5.417, 5.814], [5.681, 1.64, 11.661], [5.044, 5.346, 10.678], [0.924, 8.249, 10.892], [3.918, 8.702, 4.405], [3.624, 0.874, 0.998], [10.432, 1.04, 2.227], [8.199, 9.848, 8.452], [3.587, 7.035, 9.91], [12.642, 8.73, 0.596], [12.438, 5.655, 0.749], [5.776, 11.948, 11.659], [9.549, 6.535, 2.142], [2.218, 1.217, 11.682], [2.037, 10.328, 10.088], [1.404, 10.808, 7.867], [9.66, 8.79, 11.556], [0.627, 11.174, 0.718], [9.351, 3.411, 11.88], [6.742, 12.426, 2.431], [5.009, 8.291, 6.558], [12.328, 9.183, 5.248], [8.169, 3.143, 5.033], [5.448, 1.952, 6.978], [12.095, 12.196, 7.699], [10.006, 3.437, 1.581], [4.782, 3.992, 0.73], [9.466, 10.278, 2.559], [4.64, 3.228, 3.68], [1.19, 6.74, 3.191], [12.528, 3.551, 8.971], [5.272, 8.615, 10.463], [6.956, 7.939, 8.961], [3.815, 2.644, 10.711], [3.013, 7.44, 7.544], [12.464, 3.6, 6.623], [4.151, 6.276, 2.744], [2.515, 7.593, 0.369], [2.133, 4.965, 11.63], [9.075, 9.597, 6.382], [2.778, 2.195, 4.641], [5.548, 6.107, 5.387], [4.376, 10.701, 10.27], [10.002, 12.084, 4.071], [11.93, 5.435, 3.581], [6.154, 2.007, 2.329], [1.971, 1.567, 2.556], [3.17, 11.556, 6.58], [0.836, 11.987, 11.163], [5.363, 6.645, 12.585], [5.357, 8.905, 1.155], [0.4, 2.485, 12.458], [12.631, 0.74, 1.523], [8.155, 12.075, 11.607], [7.928, 9.542, 4.257], [7.199, 5.595, 2.322], [6.039, 8.385, 3.357], [7.634, 11.86, 4.511]]}}, "notes_on_the_results": {"known_limit": "A later test found that the cells of amorphous Si₆₇H₂₂C₁₁ at 1.996 g/cm³ (a packing of 88) have partly unmixed. On average, Si is 89% of the atoms in a cell's richer half and 50% in the other, where a random mix would give about 74% and 60%. The means over the cells may therefore depend on their size, and needn't be a uniform film's. "}, "run_times": ["melt and quenches on learned NEPs in LAMMPS, and an anneal on PET-MAD-S 1.6, 6 runs (118 to 119 atoms): 5,510 to 9,874 s each on 4 vCPUs (AMD EPYC).", "r²SCAN+rVV10 relaxation in VASP, 6 runs (118 to 119 atoms): 647 to 1,378 s each on 16 vCPUs (AMD EPYC).", "r²SCAN response to a field in VASP, 3 runs (118 atoms): 2,019 to 3,272 s each on 16 vCPUs (AMD EPYC, Intel Xeon).", "r²SCAN+rVV10 force constants in VASP, 3 runs (118 atoms): 823 to 1,128 s each on 16 vCPUs (AMD EPYC, Intel Xeon).", "r²SCAN+rVV10 elastic constants in VASP, 6 runs (118 to 119 atoms): 761 to 1,648 s each on 16 vCPUs (AMD EPYC, Intel Xeon).", "HSE06 levels in VASP, 4 runs (118 atoms): 132 to 216 s each on 16 vCPUs (AMD EPYC).", "r²SCAN optical spectrum in VASP, 4 runs (118 atoms): 578 to 949 s each on 16 vCPUs (AMD EPYC).", "r²SCAN response to a field in VASP, with no result: 97 s on 16 vCPUs (AMD EPYC)."]}